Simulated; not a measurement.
{"formula": "Y3PdAu2", "space_group": "P4/mmm", "property": "orbital make-up of the electronic states", "method": {"name": "r²SCAN, with Löwdin's projections of the states", "program": "our DFT code", "known_error": "In our tests on 61 crystals, our DFT code and VASP agreed within 0.05 eV on a centre and 1 point on a share nine times in ten, but another choice of orbitals often changes a share by 10 to 60% of itself, and typically moves a centre by 0.1 eV, or by 0.3 for an early metal's d and 0.7 for a metal's p."}, "notes": ["Our DFT code projects the states on free atoms' orbitals, made orthogonal by Löwdin's method, and our own script averages over energy, so counts and shares are approximate.", "A shell's centre is the mean energy of the middle 80% of its filled states, over all its element's atoms, and its marks are the means around their 10% and 90% points. Its count includes its share of the bonds, so a formally empty shell has one too.", "Energies are from the Fermi level, and states are counted down to −12 eV, or −17 for Y 4d. A shell may have gaps between its marks, so its centre is a mean and needn't be a level. Weight in a distant band can pull a mark far out, and the centre too.", "Densities of states are of both spins, and are converged to about 5%, except beside narrow peaks and in dips. Those at the Fermi level are averaged over about 0.1 eV, so beside a steep edge they take in its tail.", "The rest of the states lies in shells that aren't named, such as most elements' outer s, or in no orbital, as between the atoms. Most metals' empty p shells aren't projected on, so their neighbours' counts and shares take in part of that weight.", "The d shell of Y is wide enough to take in part of the neighbours' states, so its weight in the filled states and at the Fermi level can be too high.", "These states are calculated without spin–orbit coupling, which would split Au 5d."], "structure": {"cell": {"a": 3.555, "c": 10.686}, "sites": [["Y", "1a", 0, 0, 0], ["Y", "2g", 0, 0, 0.3382], ["Pd", "1d", 0.5, 0.5, 0.5], ["Au", "2h", 0.5, 0.5, 0.1699]], "relaxed_in": "r²SCAN", "starting_structure": "a calculated one from the Alexandria database"}, "values": {"filled_shells": {"Y 4d": {"electrons_per_atom": 2.1, "centre_eV": -2.51, "lower_mark_eV": -5.5, "upper_mark_eV": -0.3}, "Pd 4d": {"electrons_per_atom": 9.3, "centre_eV": -3.28, "lower_mark_eV": -4.0, "upper_mark_eV": -2.4}, "Au 5d": {"electrons_per_atom": 9.6, "centre_eV": -5.1, "lower_mark_eV": -5.7, "upper_mark_eV": -4.2}}, "states_at_the_fermi_level_per_eV_per_atom": 0.65, "mean_states_per_eV_per_atom_in_ranges_from_the_fermi_level": {"−1.5 to 0 eV": 0.52, "−0.3 to 0 eV": 0.63, "0 to 0.3 eV": 0.58, "0 to 1.5 eV": 0.82}, "shares_at_the_fermi_level_percent": {"Y 4d": 57, "Pd 4d": 6, "Au 5d": 5, "the rest": 32}, "states_at_the_fermi_level_per_eV_per_atom_of_its_element": {"Y 4d": 0.75, "Pd 4d": 0.23, "Au 5d": 0.097}}, "ground_state": {"method": "r²SCAN", "program": "our DFT code", "energy_above_hull_meV_per_atom": 45, "magnetic_order": "none"}, "notes_on_the_results": {"notes": ["Within 1.5 eV of the Fermi level the density of states, per eV and atom and averaged over about 0.1 eV, is highest (1.45) at +1.00 eV. It stays above half of that from +0.53 to +1.28 eV. Within 1.5 eV of the Fermi level it is lowest (0.36) at +1.40 eV."]}, "run_times": {"this_property": ["Our DFT code, r²SCAN single point with density of states (6 atoms, 400 k-points, 2,166-point k-mesh for the density of states): 31 s on 4 vCPUs (AMD EPYC)."]}}